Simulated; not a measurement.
{"guest": "H", "face": "hexagonal MoSi₂(10-11)", "about": "H on the face and between the atoms under it. That bears on whether it gathers at the face of a growing film of MoSi2, or is buried in it. The face was cut from the crystal with a = 4.61, c = 6.60 Å, with Si outermost.", "coverage": "7 H atoms in the cell, or 9.8 on each nm². One goes under the face while the others stay on their sites.", "method": "Plane-wave PAW DFT in VASP 6.6.1, with its usual datasets at 450 eV. rev-vdW-DF2 made the structures, from the proposals of the learned potential PET-MAD. RPBE, BEEF-vdW and r²SCAN+rVV10 are single points on those, with all lengths scaled to each one's own lattice. The face is an ideal one, in a small cell with no other defect, and energies are electronic unless they say otherwise. The slab is Mo18Si40, 10.2 Å thick with its lowest 18 atoms held, in a cell of 0.71 nm² by 23.8 Å. Its k-mesh is 3×3 for structures and 4×4 shifted for energies, which are extrapolated from a Gaussian smearing of 0.2 eV, and have a dipole correction. The slab's runs have no spin, and each state was tested for a magnet from one start in rev-vdW-DF2. Against rev-vdW-DF2's, lengths are +0.5% in RPBE, +0.0% in BEEF-vdW, -0.5% in r²SCAN+rVV10. A depth is measured from the surface that a ball of radius 4 Å traces as it rolls over the film's nuclei. An atom is on the face where that is negative, shallow down to 2.15 Å, and deep from there to 4.3 Å.", "search": "PET-MAD relaxed 64 layers on the lone atom's sites, and DFT 3 of them. The layer is the lowest whose atoms all stay apart and on the face. It was then lowered by 2 moves of a single atom each to a better site on the face. The atom that goes under is PET-MAD's most weakly bound, among those whose removal moves no other by over 0.9 Å, if there are any. PET-MAD relaxed 480 starts of that atom, on the face and under it, and found 97 minima that leave the other atoms on their sites. DFT relaxed the lowest few of each zone, and also started in up to three shallow holes where PET-MAD has no minimum. A zone's state is the lowest that ended there. Any structure in which whole planes of the film had slid was set aside, even if lower, since these values are for the unfaulted film. PET-MAD then tried 96 bands between near minima, and 48 pushes of the atom. A top is the highest saddle that DFT converged on the lowest route that was found between two states, and was followed down on both sides. A route may begin at any site on the face whose depth is less than −0.8 Å, since moves along the face are taken to be easier. A lower state or route may exist, and a hop this near the face needn't have the bulk's barrier.", "known_errors": ["Our check against measurements, mostly quoted ones, had only lone atoms in pure metals, with no halogen and only two on a lattice site. It added the interstitials' zero-point energies. For the deepest H's energy against the enthalpy of solution in the bulk, in 14 cases (H), rev-vdW-DF2 was off by a mean 0.11 eV (24% of their mean size), and by 21% in the changes between them, which met our mark. The first figure is 42% in RPBE, 52% in BEEF-vdW and 23% in r²SCAN+rVV10. For the face's state against the deepest, beside the enthalpy of segregation, in 15 cases (C, S, Si and H), rev-vdW-DF2 was off by a mean 0.29 eV (23% of their mean size), and by 56% in the changes between them, which missed our mark. The first figure is 25% in RPBE, 25% in BEEF-vdW and 30% in r²SCAN+rVV10. Those on a lattice site were off by 0.70 eV (50%) and 0.75 eV (79%), against measurements that we had marked beforehand as weak.", "For the barriers against measured ones, most of which are of diffusion in the bulk and were set beside the inner hop's, in 15 cases (C, H, N and O), rev-vdW-DF2 was off by a mean 0.24 eV (18% of their mean size), and by 34% in the changes between them, which missed our mark. The first figure is 17% in RPBE, 19% in BEEF-vdW and 19% in r²SCAN+rVV10.", "In random samples, the differences between a case's states and tops moved by a mean 0.01 eV (1% of their mean size) and at most 0.10 eV, in 174 cases, with two more k-points each way in rev-vdW-DF2. Lone atoms' formation energies then moved by a mean 0.01 eV (1% of their mean size) and at most 0.14 eV, in 171 cases. The Bader charges' grid wasn't tested.", "Our DFT code, a second code with its own datasets, differed on the energies between states and tops by a mean 0.02 eV (1% of their mean size) and at most 0.14 eV, in 122 cases, and in r²SCAN+rVV10 by a mean 0.02 eV (1% of their mean size) and at most 0.15 eV, in 122 cases. It didn't repeat the formation energies.", "On lattice sites, a larger slab moved those differences in rev-vdW-DF2 by a mean 0.11 eV (13% of their mean size) and at most 0.53 eV, in 18 cases, and the formation energies by a mean 0.09 eV (5% of their mean size) and at most 0.59 eV, in 20 cases.", "Between the atoms, a larger slab moved those differences in rev-vdW-DF2 by a mean 0.08 eV (4% of their mean size) and at most 0.37 eV, in 9 cases, and the formation energies by a mean 0.05 eV (4% of their mean size) and at most 0.20 eV, in 9 cases.", "With three times the starts, on the same potential, 1 of 119 states and 1 of 15 tops were new or over 0.05 eV lower."], "states": {"on the face": {"mean_formation_energy_eV": {"from": "½ H2, in the gas", "rev-vdW-DF2": -0.28, "RPBE": -0.16, "BEEF-vdW": -0.17, "r²SCAN+rVV10": -0.34, "range": "0.18 eV, 76% of their mean size", "signs": "agree"}, "in_rev-vdW-DF2": {"depth_Å": -0.93, "height_over_the_clean_face's_outermost_atoms_Å": -0.07, "nearest_neighbours_Å": {"Mo": [1.73], "Si": [2.11], "H": [2.16]}, "nearest_other_guest_Å": 2.16, "bader_charge_e": -0.28, "largest_move_of_a_film_atom_Å": 0.34, "strain_energy_of_the_film_without_its_guests_on_the_structures_mesh_eV": 0.89, "wavenumbers_cm-1": "465 574 1783", "it_and_its_neighbours_Å": "H 0.00 0.00 -0.07; Mo 0.19 0.35 -1.76; Si 0.13 -2.07 -0.45; H 0.16 -1.85 1.04; H -1.03 -4.69 0.27; H -1.34 4.13 -0.01; H 1.48 1.38 1.35; H -2.71 -0.52 0.40; H 3.40 2.52 1.43"}}, "shallow": {"energy_over_that_on_the_face_eV": {"rev-vdW-DF2": 1.14, "RPBE": 1.15, "BEEF-vdW": 1.18, "r²SCAN+rVV10": 1.23, "range": "0.09 eV, 8% of their mean size", "signs": "agree"}, "in_rev-vdW-DF2": {"depth_Å": 1.49, "height_over_the_clean_face's_outermost_atoms_Å": -2.19, "nearest_neighbours_Å": {"Mo": [1.84, 1.85], "Si": [1.94, 2.0]}, "nearest_other_guest_Å": 3.14, "bader_charge_e": -0.4, "largest_move_of_a_film_atom_Å": 0.41, "strain_energy_of_the_film_without_its_guests_on_the_structures_mesh_eV": 1.33, "wavenumbers_cm-1": "617 1102 1347", "it_and_its_neighbours_Å": "H 0.00 0.00 -2.19; Mo -1.72 -0.23 -1.56; Mo 0.70 1.70 -2.38; Si 0.77 -0.97 -0.70; Si -0.38 0.19 -4.14; H 3.78 -0.92 0.27; H -1.98 -1.02 0.04; H 0.82 -3.72 1.46; H 2.04 3.26 0.39; H -3.16 2.13 1.02; H 2.75 -2.54 1.44"}}, "deep": {"energy_over_that_on_the_face_eV": {"rev-vdW-DF2": 1.32, "RPBE": 1.31, "BEEF-vdW": 1.35, "r²SCAN+rVV10": 1.39, "range": "0.08 eV, 6% of their mean size", "signs": "agree"}, "in_rev-vdW-DF2": {"depth_Å": 3.56, "height_over_the_clean_face's_outermost_atoms_Å": -4.27, "nearest_neighbours_Å": {"Si": [1.81, 1.94], "Mo": [1.85, 1.86]}, "nearest_other_guest_Å": 5.22, "bader_charge_e": -0.5, "largest_move_of_a_film_atom_Å": 0.28, "strain_energy_of_the_film_without_its_guests_on_the_structures_mesh_eV": 1.13, "wavenumbers_cm-1": "757 1168 1311", "it_and_its_neighbours_Å": "H 0.00 0.00 -4.27; Si 0.15 0.26 -2.48; Mo -1.61 0.86 -4.58; Mo 1.52 0.63 -5.14; Si -0.27 -1.20 -5.77; H -2.38 -2.83 0.30; H -0.04 -2.98 0.02; H 0.10 3.33 1.43; H 3.98 1.32 0.42; H -1.23 0.21 1.04; H 2.06 4.36 1.45"}}}, "barriers": {"rates": "By transition-state theory for one atom, at kT/h over the highest in free energy of the top and the two states, with no tunnelling or count of equivalent paths. Only that atom vibrates, harmonically and as in rev-vdW-DF2, with modes under 50 cm⁻¹ raised to that. At a top it has the two modes across its own motion.", "°C": [200, 300, 400], "from the face to the shallow state": {"route": "PET-MAD's route has 2 saddles, of which DFT tried the highest 2. DFT tried the tops of 3 routes.", "inward": {"barrier_eV": {"rev-vdW-DF2": 1.3, "RPBE": 1.31, "BEEF-vdW": 1.3, "r²SCAN+rVV10": 1.36, "range": "0.06 eV, 5% of their mean size"}, "rev-vdW-DF2_zero_point_change_to_the_top_eV": -0.01, "rev-vdW-DF2_prefactor_at_300_°C_per_s": "6.8e+12", "log10_rate_constant_per_s": {"rev-vdW-DF2": [-0.9, 1.5, 3.2], "RPBE": [-1.0, 1.5, 3.2], "BEEF-vdW": [-0.9, 1.5, 3.2], "r²SCAN+rVV10": [-1.5, 1.0, 2.8], "range": [0.6, 0.5, 0.4]}}, "outward": {"barrier_eV": {"rev-vdW-DF2": 0.16, "RPBE": 0.16, "BEEF-vdW": 0.12, "r²SCAN+rVV10": 0.13, "range": "0.04 eV, 28% of their mean size"}, "rev-vdW-DF2_zero_point_change_to_the_top_eV": -0.03, "rev-vdW-DF2_prefactor_at_300_°C_per_s": "9.4e+12", "log10_rate_constant_per_s": {"rev-vdW-DF2": [11.5, 11.8, 12.0], "RPBE": [11.6, 11.9, 12.1], "BEEF-vdW": [12.0, 12.2, 12.4], "r²SCAN+rVV10": [11.8, 12.1, 12.3], "range": [0.5, 0.4, 0.4]}}, "top_in_rev-vdW-DF2": {"depth_Å": 0.12, "height_over_the_clean_face's_outermost_atoms_Å": -0.77, "nearest_neighbours_Å": {"Si": [1.77, 1.77], "Mo": [1.8]}, "nearest_other_guest_Å": 2.33, "bader_charge_e": -0.58, "largest_move_of_a_film_atom_Å": 0.41, "strain_energy_of_the_film_without_its_guests_on_the_structures_mesh_eV": 1.41, "wavenumbers_cm-1": "1050 1547", "it_and_its_neighbours_Å": "H 0.00 0.00 -0.77; Si 1.10 -1.38 -0.82; Si -0.31 1.44 0.20; Mo -1.49 -0.55 -1.61; H -4.00 -1.24 0.26; H -1.71 -1.38 0.00; H 1.06 -4.02 1.45; H 2.37 2.96 0.39; H -2.97 1.85 1.00; H 2.99 -2.86 1.41"}, "minima_on_its_two_sides_in_rev-vdW-DF2": {"outer": {"is": "on the face", "depth_Å": -1.09, "eV_against_the_top_on_the_structures_mesh": -0.48}, "inner": {"is": "shallow", "depth_Å": 0.69, "eV_against_the_top_on_the_structures_mesh": -0.11}}}, "from the shallow state to the deep state": {"route": "PET-MAD's route has 8 saddles, of which DFT tried the highest 4. DFT tried the tops of 3 routes.", "inward": {"barrier_eV": {"rev-vdW-DF2": 0.57, "RPBE": 0.55, "BEEF-vdW": 0.55, "r²SCAN+rVV10": 0.56, "range": "0.02 eV, 4% of their mean size"}, "rev-vdW-DF2_zero_point_change_to_the_top_eV": -0.01, "rev-vdW-DF2_prefactor_at_300_°C_per_s": "9.1e+12", "log10_rate_constant_per_s": {"rev-vdW-DF2": [6.9, 8.0, 8.8], "RPBE": [7.2, 8.2, 8.9], "BEEF-vdW": [7.1, 8.1, 8.9], "r²SCAN+rVV10": [7.0, 8.1, 8.8], "range": [0.3, 0.2, 0.1]}}, "outward": {"barrier_eV": {"rev-vdW-DF2": 0.38, "RPBE": 0.39, "BEEF-vdW": 0.39, "r²SCAN+rVV10": 0.4, "range": "0.02 eV, 5% of their mean size"}, "rev-vdW-DF2_zero_point_change_to_the_top_eV": -0.02, "rev-vdW-DF2_prefactor_at_300_°C_per_s": "9.9e+12", "log10_rate_constant_per_s": {"rev-vdW-DF2": [9.0, 9.8, 10.3], "RPBE": [9.0, 9.7, 10.3], "BEEF-vdW": [8.9, 9.7, 10.2], "r²SCAN+rVV10": [8.8, 9.6, 10.2], "range": [0.2, 0.2, 0.1]}}, "top_in_rev-vdW-DF2": {"depth_Å": 2.5, "height_over_the_clean_face's_outermost_atoms_Å": -3.27, "nearest_neighbours_Å": {"Si": [1.63, 1.79], "Mo": [1.74]}, "nearest_other_guest_Å": 4.27, "bader_charge_e": -0.65, "largest_move_of_a_film_atom_Å": 0.29, "strain_energy_of_the_film_without_its_guests_on_the_structures_mesh_eV": 1.4, "wavenumbers_cm-1": "1186 1782", "it_and_its_neighbours_Å": "H 0.00 0.00 -3.27; Si -0.37 -1.59 -3.38; Mo -0.31 1.03 -4.63; Si 1.62 0.47 -2.68; H -1.02 -2.68 0.28; H 1.31 -2.81 0.00; H 1.45 3.43 1.42; H -2.75 1.45 0.44; H 0.11 0.33 0.99; H -2.03 -4.31 1.45"}, "minima_on_its_two_sides_in_rev-vdW-DF2": {"outer": {"is": "deep", "depth_Å": 2.6, "eV_against_the_top_on_the_structures_mesh": -0.24}, "inner": {"is": "deep", "depth_Å": 3.56, "eV_against_the_top_on_the_structures_mesh": -0.38}}}}, "run_times": ["rev-vdW-DF2 single points on a crystal at several volumes in VASP (9 atoms): 502 s on 16 vCPUs (Intel Xeon).", "RPBE single points on a crystal at several volumes in VASP (9 atoms): 166 s on 16 vCPUs (Intel Xeon).", "BEEF-vdW single points on a crystal at several volumes in VASP (9 atoms): 733 s on 16 vCPUs (AMD EPYC).", "r²SCAN+rVV10 single points on a crystal at several volumes in VASP (9 atoms): 584 s on 16 vCPUs (AMD EPYC).", "a search with the learned potential PET-MAD, 13 runs (58 to 65 atoms): 17 to 2,445 s each on 16 vCPUs (AMD EPYC, Intel Xeon).", "rev-vdW-DF2 relaxation of a slab in VASP, with the learned potential PET-MAD choosing the steps, 31 runs (58 to 65 atoms): 328 to 1,902 s each on 16 vCPUs (AMD EPYC, Intel Xeon).", "rev-vdW-DF2 single point on a slab in VASP, with Bader's charges by critic2, 10 runs (58 to 65 atoms): 398 to 650 s each on 16 vCPUs (AMD EPYC, Intel Xeon).", "RPBE, BEEF-vdW and r²SCAN+rVV10 single points on a slab in VASP, 6 runs (58 to 65 atoms): 1,204 to 4,010 s each on 16 vCPUs (AMD EPYC, Intel Xeon).", "rev-vdW-DF2 test for spin in VASP (58 atoms): 1,044 s on 16 vCPUs (AMD EPYC).", "rev-vdW-DF2 test for spin, force constants of a guest, and single point without it in VASP, 5 runs (65 atoms): 1,235 to 2,892 s each on 16 vCPUs (AMD EPYC, Intel Xeon).", "rev-vdW-DF2 search for a saddle in VASP, with the learned potential PET-MAD choosing the steps, 10 runs (65 atoms): 1,018 to 1,745 s each on 16 vCPUs (AMD EPYC, Intel Xeon).", "rev-vdW-DF2 relaxations from a saddle's two sides in VASP, with the learned potential PET-MAD choosing the steps, 2 runs (65 atoms): 2,320 to 3,006 s each on 16 vCPUs (AMD EPYC).", "rev-vdW-DF2 relaxation of a molecule, and its single points in four functionals, in VASP (2 atoms): 132 s on 16 vCPUs (AMD EPYC)."]}